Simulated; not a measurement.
{"material": "amorphous Al₀.₇Si₀.₃O₁N₀.₄₃ on GaN", "family": "amorphous insulators on GaN and silicon carbide", "design": {"channel": "GaN", "host": "Al", "guest": "Si", "share": 0.3, "nitrogen": 0.3}, "what": "one periodic stack of amorphous Al₀.₇Si₀.₃O₁N₀.₄₃ and GaN(0001), with two interfaces", "formula": "Al37Ga120H18N145O59Si16", "method": "Quenched from the melt with the learned potential PET-MAD, and partly relaxed in r²SCAN with the channel's inner planes held. The barriers use this stack's line-up, HSE06 edges for the channel, and dielectric-dependent PBE0 edges for the vibrating glass. The channel is two mirrored halves, whose backs are capped with hydrogen and face each other across a gap.", "check_against_measurements": {"summary": "Barriers for holes were compared with 18 photoemission values from three groups, mostly of simple oxides on GaN. A change of insulator within one group's values was 0.63 eV off, against 1.03 eV for predicting no change, but among the metal oxides alone it was hardly better than predicting no change. Barriers for electrons failed the same check (1.6 eV off, no better than no change), and oxynitrides, the interface's own dipole and the other properties are unchecked.", "properties": {"barrier for holes": {"bar": "missed, with an error in a change of 0.63 eV, where 0.5 was allowed and predicting no change gives 1.03", "least_change_taken_as_resolved": "0.65 eV"}}, "failed": {"barrier for electrons": "an error in a change of 1.63 eV, against a bar of 0.50 and 1.60 for predicting no change"}}, "known_limit": "Against 12 measured cases on GaN and SiC, ten of this method's conduction edges were within about 0.8 eV, as often high as low. MgO's was about 3 eV too low, and that of an oxide of Al and Ti 1.5 eV too high. So a change in the barrier for electrons between insulators was no better than predicting none.", "caveats": ["By our own rule, a cell is partly crystallised if its cations' strongest Bragg peak is over half a perfect crystal's. Glassy ones have 0.15 to 0.4 of it, and some lie between.", "The hybrid's gaps of these glasses can miss those of real films by about 2 eV either way. Silica's is 9.9 eV against a measured 8.9 (Afanas'ev and Stesmans, 2000), and MgO's barriers on GaN are 2.3 eV for holes and 0.1 for electrons, against a measured 1.2 and 2.8 (Supardan and colleagues, 2019)."], "against_photoemission": "This very pair wasn't compared. In the check's Al₂O₃ on GaN, the insulator's conduction edge over the channel's valence edge is 0.13 eV above the median of 3 series of measurements (whose values span 0.8 eV), and the barrier for holes is within 0.1 eV of the median of 2 series of measurements (whose values span 0.8 eV). Nitrogen moves the valence edge, and this design may miss by another amount.", "quench_ps": 13.8, "partly_crystallised": false, "strongest_bragg_peak_of_the_cations": 0.171, "barriers_ev": {"electrons": 2.319, "holes": 0.647}, "r2scan_gap_at_one_k_point_ev": 1.279, "largest_force_left_ev_angstrom": 0.076, "structure_from_learned_potential": {"lattice_angstrom": [[9.567, 5.524, 0.0], [-9.567, 5.524, 0.0], [0.0, 0.0, 45.149]], "sites_fractional": [["Ga", 0.0093, 0.5109, 0.6174], ["Ga", 0.1672, 0.8434, 0.6162], ["Ga", 0.0014, 0.0021, 0.6257], ["Ga", 0.1752, 0.3473, 0.6211], ["Ga", 0.3368, 0.6783, 0.6192], ["Ga", 0.3402, 0.1775, 0.6237], ["Ga", 0.5111, 0.512, 0.6219], ["Ga", 0.6689, 0.8443, 0.6173], ["Ga", 0.516, 0.01, 0.6229], ["Ga", 0.6719, 0.34, 0.6233], ["Ga", 0.8417, 0.676, 0.6201], ["Ga", 0.8406, 0.1789, 0.6226], ["N", 0.1723, 0.6767, 0.6048], ["N", 0.3451, 0.0116, 0.6092], ["N", 0.1692, 0.1733, 0.6105], ["N", 0.3419, 0.5116, 0.6072], ["N", 0.5012, 0.8389, 0.6058], ["N", 0.5045, 0.3394, 0.6076], ["N", 0.6727, 0.6786, 0.6064], ["N", 0.8396, 0.0093, 0.6089], ["N", 0.6731, 0.1769, 0.6069], ["N", 0.8387, 0.5047, 0.6062], ["N", 0.0015, 0.845, 0.6051], ["N", 0.009, 0.3416, 0.6065], ["Ga", 0.1671, 0.6673, 0.5622], ["Ga", 0.337, 0.0034, 0.5644], ["Ga", 0.1667, 0.1667, 0.5652], ["Ga", 0.3349, 0.5012, 0.5638], ["Ga", 0.4997, 0.8341, 0.5628], ["Ga", 0.5009, 0.3336, 0.5645], ["Ga", 0.667, 0.6672, 0.5634], ["Ga", 0.8358, 0.0022, 0.5644], ["Ga", 0.6675, 0.1686, 0.5643], ["Ga", 0.8328, 0.4996, 0.5635], ["Ga", 0.9987, 0.8346, 0.563], ["Ga", 0.0008, 0.3334, 0.5635], ["N", 0.0, 0.5, 0.5497], ["N", 0.1667, 0.8333, 0.5497], ["N", 0.0, 0.0, 0.5497], ["N", 0.1667, 0.3333, 0.5497], ["N", 0.3333, 0.6667, 0.5497], ["N", 0.3333, 0.1667, 0.5497], ["N", 0.5, 0.5, 0.5497], ["N", 0.6667, 0.8333, 0.5497], ["N", 0.5, 0.0, 0.5497], ["N", 0.6667, 0.3333, 0.5497], ["N", 0.8333, 0.6667, 0.5497], ["N", 0.8333, 0.1667, 0.5497], ["Ga", 0.0, 0.5, 0.5064], ["Ga", 0.1667, 0.8333, 0.5064], ["Ga", 0.0, 0.0, 0.5064], ["Ga", 0.1667, 0.3333, 0.5064], ["Ga", 0.3333, 0.6667, 0.5064], ["Ga", 0.3333, 0.1667, 0.5064], ["Ga", 0.5, 0.5, 0.5064], ["Ga", 0.6667, 0.8333, 0.5064], ["Ga", 0.5, 0.0, 0.5064], ["Ga", 0.6667, 0.3333, 0.5064], ["Ga", 0.8333, 0.6667, 0.5064], ["Ga", 0.8333, 0.1667, 0.5064], ["N", 0.1667, 0.6667, 0.4922], ["N", 0.3333, 1.0, 0.4922], ["N", 0.1667, 0.1667, 0.4922], ["N", 0.3333, 0.5, 0.4922], ["N", 0.5, 0.8333, 0.4922], ["N", 0.5, 0.3333, 0.4922], ["N", 0.6667, 0.6667, 0.4922], ["N", 0.8333, 1.0, 0.4922], ["N", 0.6667, 0.1667, 0.4922], ["N", 0.8333, 0.5, 0.4922], ["N", 0.0, 0.8333, 0.4922], ["N", 1.0, 0.3333, 0.4922], ["Ga", 0.1667, 0.6667, 0.4489], ["Ga", 0.3333, 1.0, 0.4489], ["Ga", 0.1667, 0.1667, 0.4489], ["Ga", 0.3333, 0.5, 0.4489], ["Ga", 0.5, 0.8333, 0.4489], ["Ga", 0.5, 0.3333, 0.4489], ["Ga", 0.6667, 0.6667, 0.4489], ["Ga", 0.8333, 1.0, 0.4489], ["Ga", 0.6667, 0.1667, 0.4489], ["Ga", 0.8333, 0.5, 0.4489], ["Ga", 0.0, 0.8333, 0.4489], ["Ga", 1.0, 0.3333, 0.4489], ["N", 0.0, 0.5, 0.4347], ["N", 0.1667, 0.8333, 0.4347], ["N", 0.0, 0.0, 0.4347], ["N", 0.1667, 0.3333, 0.4347], ["N", 0.3333, 0.6667, 0.4347], ["N", 0.3333, 0.1667, 0.4347], ["N", 0.5, 0.5, 0.4347], ["N", 0.6667, 0.8333, 0.4347], ["N", 0.5, 0.0, 0.4347], ["N", 0.6667, 0.3333, 0.4347], ["N", 0.8333, 0.6667, 0.4347], ["N", 0.8333, 0.1667, 0.4347], ["Ga", 0.0, 0.5, 0.3913], ["Ga", 0.1667, 0.8333, 0.3913], ["Ga", 0.0, 0.0, 0.3913], ["Ga", 0.1667, 0.3333, 0.3913], ["Ga", 0.3333, 0.6667, 0.3913], ["Ga", 0.3333, 0.1667, 0.3913], ["Ga", 0.5, 0.5, 0.3913], ["Ga", 0.6667, 0.8333, 0.3913], ["Ga", 0.5, 0.0, 0.3913], ["Ga", 0.6667, 0.3333, 0.3913], ["Ga", 0.8333, 0.6667, 0.3913], ["Ga", 0.8333, 0.1667, 0.3913], ["N", 0.1667, 0.6667, 0.3772], ["N", 0.3333, 1.0, 0.3772], ["N", 0.1667, 0.1667, 0.3772], ["N", 0.3333, 0.5, 0.3772], ["N", 0.5, 0.8333, 0.3772], ["N", 0.5, 0.3333, 0.3772], ["N", 0.6667, 0.6667, 0.3772], ["N", 0.8333, 1.0, 0.3772], ["N", 0.6667, 0.1667, 0.3772], ["N", 0.8333, 0.5, 0.3772], ["N", 0.0, 0.8333, 0.3772], ["N", 1.0, 0.3333, 0.3772], ["H", 0.3333, 1.0, 0.3546], ["H", 0.1667, 0.1667, 0.3546], ["H", 0.3333, 0.5, 0.3546], ["H", 0.5, 0.8333, 0.3546], ["H", 0.6667, 0.6667, 0.3546], ["H", 0.6667, 0.1667, 0.3546], ["H", 0.8333, 0.5, 0.3546], ["H", 0.0, 0.8333, 0.3546], ["H", 1.0, 0.3333, 0.3546], ["Ga", 0.002, 0.496, 0.9998], ["Ga", 0.1648, 0.8261, 0.9987], ["Ga", 0.9994, 0.0005, 0.002], ["Ga", 0.1637, 0.3324, 0.0011], ["Ga", 0.3303, 0.6673, 0.0038], ["Ga", 0.3321, 0.1659, 0.0015], ["Ga", 0.5, 0.5, 0.0001], ["Ga", 0.6622, 0.8293, 0.9978], ["Ga", 0.4966, 0.9968, 0.9966], ["Ga", 0.6621, 0.3321, 0.0031], ["Ga", 0.8308, 0.6717, 0.9972], ["Ga", 0.8234, 0.1656, 0.9992], ["N", 0.1612, 0.6639, 0.0154], ["N", 0.3293, 0.9959, 0.0124], ["N", 0.1663, 0.1665, 0.0152], ["N", 0.3332, 0.4993, 0.0142], ["N", 0.4996, 0.8347, 0.0146], ["N", 0.4951, 0.3333, 0.0156], ["N", 0.6664, 0.6644, 0.0139], ["N", 0.8296, 0.9986, 0.0128], ["N", 0.657, 0.1614, 0.0148], ["N", 0.8353, 0.5042, 0.0115], ["N", 0.9993, 0.831, 0.0134], ["N", 0.9956, 0.3292, 0.0156], ["Ga", 0.1654, 0.6664, 0.0581], ["Ga", 0.3335, 0.9989, 0.0567], ["Ga", 0.1668, 0.1669, 0.0581], ["Ga", 0.3336, 0.4994, 0.0577], ["Ga", 0.5013, 0.8349, 0.0573], ["Ga", 0.4991, 0.3336, 0.0583], ["Ga", 0.6671, 0.6668, 0.0571], ["Ga", 0.8322, 1.0, 0.0568], ["Ga", 0.6653, 0.1647, 0.0575], ["Ga", 0.8347, 0.5018, 0.0566], ["Ga", 0.0, 0.8323, 0.057], ["Ga", 0.9991, 0.3326, 0.0578], ["N", 0.0, 0.5, 0.0717], ["N", 0.1667, 0.8333, 0.0717], ["N", 0.0, 0.0, 0.0717], ["N", 0.1667, 0.3333, 0.0717], ["N", 0.3333, 0.6667, 0.0717], ["N", 0.3333, 0.1667, 0.0717], ["N", 0.5, 0.5, 0.0717], ["N", 0.6667, 0.8333, 0.0717], ["N", 0.5, 0.0, 0.0717], ["N", 0.6667, 0.3333, 0.0717], ["N", 0.8333, 0.6667, 0.0717], ["N", 0.8333, 0.1667, 0.0717], ["Ga", 0.0, 0.5, 0.115], ["Ga", 0.1667, 0.8333, 0.115], ["Ga", 0.0, 0.0, 0.115], ["Ga", 0.1667, 0.3333, 0.115], ["Ga", 0.3333, 0.6667, 0.115], ["Ga", 0.3333, 0.1667, 0.115], ["Ga", 0.5, 0.5, 0.115], ["Ga", 0.6667, 0.8333, 0.115], ["Ga", 0.5, 0.0, 0.115], ["Ga", 0.6667, 0.3333, 0.115], ["Ga", 0.8333, 0.6667, 0.115], ["Ga", 0.8333, 0.1667, 0.115], ["N", 0.1667, 0.6667, 0.1292], ["N", 0.3333, 1.0, 0.1292], ["N", 0.1667, 0.1667, 0.1292], ["N", 0.3333, 0.5, 0.1292], ["N", 0.5, 0.8333, 0.1292], ["N", 0.5, 0.3333, 0.1292], ["N", 0.6667, 0.6667, 0.1292], ["N", 0.8333, 1.0, 0.1292], ["N", 0.6667, 0.1667, 0.1292], ["N", 0.8333, 0.5, 0.1292], ["N", 0.0, 0.8333, 0.1292], ["N", 1.0, 0.3333, 0.1292], ["Ga", 0.1667, 0.6667, 0.1726], ["Ga", 0.3333, 1.0, 0.1726], ["Ga", 0.1667, 0.1667, 0.1726], ["Ga", 0.3333, 0.5, 0.1726], ["Ga", 0.5, 0.8333, 0.1726], ["Ga", 0.5, 0.3333, 0.1726], ["Ga", 0.6667, 0.6667, 0.1726], ["Ga", 0.8333, 1.0, 0.1726], ["Ga", 0.6667, 0.1667, 0.1726], ["Ga", 0.8333, 0.5, 0.1726], ["Ga", 0.0, 0.8333, 0.1726], ["Ga", 1.0, 0.3333, 0.1726], ["N", 0.0, 0.5, 0.1867], ["N", 0.1667, 0.8333, 0.1867], ["N", 0.0, 0.0, 0.1867], ["N", 0.1667, 0.3333, 0.1867], ["N", 0.3333, 0.6667, 0.1867], ["N", 0.3333, 0.1667, 0.1867], ["N", 0.5, 0.5, 0.1867], ["N", 0.6667, 0.8333, 0.1867], ["N", 0.5, 0.0, 0.1867], ["N", 0.6667, 0.3333, 0.1867], ["N", 0.8333, 0.6667, 0.1867], ["N", 0.8333, 0.1667, 0.1867], ["Ga", 0.0, 0.5, 0.2301], ["Ga", 0.1667, 0.8333, 0.2301], ["Ga", 0.0, 0.0, 0.2301], ["Ga", 0.1667, 0.3333, 0.2301], ["Ga", 0.3333, 0.6667, 0.2301], ["Ga", 0.3333, 0.1667, 0.2301], ["Ga", 0.5, 0.5, 0.2301], ["Ga", 0.6667, 0.8333, 0.2301], ["Ga", 0.5, 0.0, 0.2301], ["Ga", 0.6667, 0.3333, 0.2301], ["Ga", 0.8333, 0.6667, 0.2301], ["Ga", 0.8333, 0.1667, 0.2301], ["N", 0.1667, 0.6667, 0.2443], ["N", 0.3333, 1.0, 0.2443], ["N", 0.1667, 0.1667, 0.2443], ["N", 0.3333, 0.5, 0.2443], ["N", 0.5, 0.8333, 0.2443], ["N", 0.5, 0.3333, 0.2443], ["N", 0.6667, 0.6667, 0.2443], ["N", 0.8333, 1.0, 0.2443], ["N", 0.6667, 0.1667, 0.2443], ["N", 0.8333, 0.5, 0.2443], ["N", 0.0, 0.8333, 0.2443], ["N", 1.0, 0.3333, 0.2443], ["H", 0.3333, 1.0, 0.2669], ["H", 0.1667, 0.1667, 0.2669], ["H", 0.3333, 0.5, 0.2669], ["H", 0.5, 0.8333, 0.2669], ["H", 0.6667, 0.6667, 0.2669], ["H", 0.6667, 0.1667, 0.2669], ["H", 0.8333, 0.5, 0.2669], ["H", 0.0, 0.8333, 0.2669], ["H", 1.0, 0.3333, 0.2669], ["O", 0.3932, 0.5995, 0.9224], ["O", 0.8094, 0.1217, 0.7682], ["O", 0.8747, 0.6296, 0.8713], ["O", 0.0624, 0.8477, 0.9069], ["Al", 0.6767, 0.5821, 0.8705], ["Al", 0.3433, 0.353, 0.8635], ["Al", 0.9908, 0.1739, 0.7638], ["Al", 0.2629, 0.8308, 0.6789], ["O", 0.6253, 0.6366, 0.8021], ["N", 0.2791, 0.2046, 0.7608], ["N", 0.0597, 0.5713, 0.765], ["Al", 0.5195, 0.2213, 0.8756], ["Si", 0.3661, 0.1244, 0.6949], ["O", 0.6947, 0.5184, 0.7101], ["O", 0.9615, 0.0989, 0.8584], ["Si", 0.7656, 0.7581, 0.8206], ["Al", 0.8878, 0.4824, 0.7471], ["Al", 0.8, 0.9357, 0.8697], ["O", 0.1798, 0.9156, 0.8547], ["N", 0.1536, 0.5988, 0.9044], ["O", 0.8282, 0.4299, 0.9197], ["N", 0.1741, 0.36, 0.8685], ["N", 0.9277, 0.7697, 0.8135], ["N", 0.8376, 0.459, 0.8091], ["O", 0.5049, 0.4725, 0.9584], ["Al", 0.9131, 0.9752, 0.7016], ["O", 0.5083, 0.4878, 0.8498], ["N", 0.4839, 0.9615, 0.9554], ["N", 0.4859, 0.238, 0.7183], ["O", 0.6753, 0.1456, 0.709], ["Al", 0.7246, 0.2789, 0.9384], ["O", 0.0946, 0.6727, 0.8272], ["O", 0.5975, 0.979, 0.6561], ["N", 0.289, 0.3191, 0.8211], ["O", 0.3093, 0.9435, 0.9091], ["O", 0.0222, 0.3486, 0.8112], ["Si", 0.1412, 0.0569, 0.7408], ["N", 0.8408, 0.6648, 0.6606], ["N", 0.5349, 0.5106, 0.6628], ["Si", 0.2994, 0.3711, 0.7501], ["N", 0.8524, 0.2104, 0.6632], ["O", 0.6574, 0.3945, 0.8702], ["Al", 0.7736, 0.6753, 0.7328], ["O", 0.1298, 0.7928, 0.9569], ["N", 0.5178, 0.0873, 0.7691], ["O", 0.5556, 0.8824, 0.7871], ["O", 0.8535, 0.6161, 0.7585], ["Al", 0.7453, 0.7881, 0.9316], ["O", 0.1445, 0.3558, 0.7606], ["O", 0.1436, 0.122, 0.9085], ["N", 0.8238, 0.21, 0.9591], ["O", 0.6656, 0.737, 0.7428], ["O", 0.9066, 0.8142, 0.7117], ["Al", 0.3706, 0.3878, 0.6799], ["O", 0.673, 0.9742, 0.8487], ["Si", 0.6923, 0.529, 0.6733], ["O", 0.0439, 0.0081, 0.9612], ["Al", 0.1811, 0.6801, 0.7351], ["O", 0.313, 0.6799, 0.9633], ["N", 0.9413, 0.4045, 0.8624], ["N", 0.1461, 0.3171, 0.9588], ["O", 0.3219, 0.385, 0.7156], ["O", 0.8684, 0.4194, 0.7109], ["Al", 0.9595, 0.6328, 0.7938], ["O", 0.5397, 0.9438, 0.8997], ["Si", 0.1951, 0.54, 0.6767], ["O", 0.846, 0.7339, 0.9554], ["Al", 0.0958, 0.2559, 0.8321], ["Al", 0.9719, 0.9312, 0.7919], ["Al", 0.0493, 0.1933, 0.8909], ["O", 0.7481, 0.2041, 0.8169], ["Al", 0.4775, 0.7938, 0.9466], ["O", 0.2312, 0.4204, 0.6631], ["O", 0.1326, 0.7555, 0.7062], ["O", 0.393, 0.7856, 0.8549], ["Al", 0.487, 0.2995, 0.9404], ["Si", 0.4906, 0.5308, 0.9259], ["N", 0.0182, 0.0962, 0.731], ["Al", 0.68, 0.3092, 0.7955], ["Si", 0.2331, 0.1821, 0.7987], ["N", 0.6257, 0.787, 0.9579], ["O", 0.2158, 0.0357, 0.7119], ["O", 0.3282, 0.1838, 0.959], ["O", 0.4186, 0.4835, 0.7707], ["Si", 0.0791, 0.438, 0.8856], ["O", 0.2889, 0.0788, 0.8091], ["O", 0.7555, 0.9652, 0.6957], ["N", 0.4784, 0.063, 0.8518], ["Al", 0.834, 0.4606, 0.8829], ["Al", 0.1406, 0.4841, 0.785], ["O", 0.2021, 0.5596, 0.7114], ["O", 0.4266, 0.3784, 0.9095], ["Al", 0.2152, 0.5399, 0.9387], ["Al", 0.6258, 0.7667, 0.7768], ["Al", 0.6681, 0.3281, 0.7076], ["O", 0.5339, 0.3334, 0.7912], ["N", 0.5466, 0.1911, 0.9152], ["Al", 0.0102, 0.7471, 0.8478], ["O", 0.0831, 0.9284, 0.764], ["Al", 0.1637, 0.7616, 0.9179], ["Al", 0.1705, 0.1723, 0.9466], ["O", 0.3393, 0.2131, 0.6667], ["O", 0.3305, 0.8808, 0.808], ["Si", 0.3254, 0.9955, 0.833], ["N", 0.0069, 0.3067, 0.9115], ["Si", 0.8914, 0.3625, 0.8272], ["N", 0.7032, 0.374, 0.6651], ["N", 0.0565, 0.1217, 0.7987], ["Al", 0.2704, 0.7096, 0.8271], ["O", 0.3911, 0.0063, 0.6793], ["O", 0.0443, 0.5036, 0.6602], ["O", 0.2869, 0.5982, 0.804], ["O", 0.8297, 0.9297, 0.9075], ["Al", 0.8759, 0.3781, 0.6742], ["Al", 0.6824, 0.1414, 0.7482], ["Si", 0.4281, 0.9151, 0.7766], ["O", 0.1387, 0.833, 0.6556], ["Al", 0.4747, 0.459, 0.8077], ["Al", 0.9954, 0.8005, 0.68], ["O", 0.9935, 0.9684, 0.6663], ["Al", 0.4583, 0.2157, 0.7587], ["O", 0.3378, 0.8108, 0.7508], ["O", 0.0472, 0.4787, 0.9599], ["Si", 0.9887, 0.3122, 0.9481], ["Al", 0.2077, 0.0153, 0.8903], ["Si", 0.5195, 0.9377, 0.8632], ["N", 0.7384, 0.7612, 0.856], ["Si", 0.7177, 0.073, 0.6809], ["Al", 0.016, 0.8522, 0.9444], ["O", 0.3404, 0.1838, 0.871], ["O", 0.7304, 0.3209, 0.7557], ["O", 0.3039, 0.698, 0.6618], ["O", 0.6431, 0.6256, 0.9093], ["N", 0.789, 0.8984, 0.7989], ["Al", 0.7234, 0.025, 0.8068], ["O", 0.6274, 0.3205, 0.9635], ["Si", 0.4727, 0.0178, 0.9223]]}, "structure_after_r2scan": {"lattice_angstrom": [[9.567, 5.524, 0.0], [-9.567, 5.524, 0.0], [0.0, 0.0, 45.149]], "sites_fractional": [["Ga", 0.0074, 0.508, 0.6179], ["Ga", 0.166, 0.8402, 0.6168], ["Ga", 0.9998, 0.9984, 0.626], ["Ga", 0.174, 0.344, 0.6213], ["Ga", 0.3353, 0.6749, 0.6195], ["Ga", 0.3394, 0.1742, 0.6238], ["Ga", 0.5095, 0.509, 0.6224], ["Ga", 0.6669, 0.8427, 0.6184], ["Ga", 0.5147, 0.0059, 0.6232], ["Ga", 0.6703, 0.3363, 0.6234], ["Ga", 0.8393, 0.6726, 0.6205], ["Ga", 0.8402, 0.1756, 0.623], ["N", 0.1708, 0.6736, 0.6051], ["N", 0.3439, 0.0085, 0.6093], ["N", 0.1683, 0.1704, 0.6106], ["N", 0.3407, 0.509, 0.6073], ["N", 0.4991, 0.8356, 0.6057], ["N", 0.5034, 0.3367, 0.6076], ["N", 0.671, 0.6767, 0.6068], ["N", 0.8386, 0.0062, 0.6089], ["N", 0.672, 0.1732, 0.6072], ["N", 0.8373, 0.5017, 0.6063], ["N", 0.0005, 0.8419, 0.6054], ["N", 0.0082, 0.3395, 0.6066], ["Ga", 0.167, 0.667, 0.5625], ["Ga", 0.3369, 0.0031, 0.5647], ["Ga", 0.1664, 0.1663, 0.5654], ["Ga", 0.3349, 0.5011, 0.564], ["Ga", 0.4996, 0.8338, 0.5629], ["Ga", 0.5009, 0.3334, 0.5646], ["Ga", 0.6669, 0.6674, 0.5638], ["Ga", 0.8355, 0.0016, 0.5646], ["Ga", 0.6673, 0.1683, 0.5645], ["Ga", 0.8328, 0.4993, 0.5637], ["Ga", 0.9986, 0.8345, 0.5633], ["Ga", 0.0007, 0.3332, 0.5637], ["N", 0.0, 0.5, 0.5497], ["N", 0.1667, 0.8333, 0.5497], ["N", 0.0, 0.0, 0.5497], ["N", 0.1667, 0.3333, 0.5497], ["N", 0.3333, 0.6667, 0.5497], ["N", 0.3333, 0.1667, 0.5497], ["N", 0.5, 0.5, 0.5497], ["N", 0.6667, 0.8333, 0.5497], ["N", 0.5, 0.0, 0.5497], ["N", 0.6667, 0.3333, 0.5497], ["N", 0.8333, 0.6667, 0.5497], ["N", 0.8333, 0.1667, 0.5497], ["Ga", 0.0, 0.5, 0.5064], ["Ga", 0.1667, 0.8333, 0.5064], ["Ga", 0.0, 0.0, 0.5064], ["Ga", 0.1667, 0.3333, 0.5064], ["Ga", 0.3333, 0.6667, 0.5064], ["Ga", 0.3333, 0.1667, 0.5064], ["Ga", 0.5, 0.5, 0.5064], ["Ga", 0.6667, 0.8333, 0.5064], ["Ga", 0.5, 0.0, 0.5064], ["Ga", 0.6667, 0.3333, 0.5064], ["Ga", 0.8333, 0.6667, 0.5064], ["Ga", 0.8333, 0.1667, 0.5064], ["N", 0.1667, 0.6667, 0.4922], ["N", 0.3333, 1.0, 0.4922], ["N", 0.1667, 0.1667, 0.4922], ["N", 0.3333, 0.5, 0.4922], ["N", 0.5, 0.8333, 0.4922], ["N", 0.5, 0.3333, 0.4922], ["N", 0.6667, 0.6667, 0.4922], ["N", 0.8333, 1.0, 0.4922], ["N", 0.6667, 0.1667, 0.4922], ["N", 0.8333, 0.5, 0.4922], ["N", 0.0, 0.8333, 0.4922], ["N", 1.0, 0.3333, 0.4922], ["Ga", 0.1667, 0.6667, 0.4489], ["Ga", 0.3333, 1.0, 0.4489], ["Ga", 0.1667, 0.1667, 0.4489], ["Ga", 0.3333, 0.5, 0.4489], ["Ga", 0.5, 0.8333, 0.4489], ["Ga", 0.5, 0.3333, 0.4489], ["Ga", 0.6667, 0.6667, 0.4489], ["Ga", 0.8333, 1.0, 0.4489], ["Ga", 0.6667, 0.1667, 0.4489], ["Ga", 0.8333, 0.5, 0.4489], ["Ga", 0.0, 0.8333, 0.4489], ["Ga", 1.0, 0.3333, 0.4489], ["N", 0.0, 0.5, 0.4347], ["N", 0.1667, 0.8333, 0.4347], ["N", 0.0, 0.0, 0.4347], ["N", 0.1667, 0.3333, 0.4347], ["N", 0.3333, 0.6667, 0.4347], ["N", 0.3333, 0.1667, 0.4347], ["N", 0.5, 0.5, 0.4347], ["N", 0.6667, 0.8333, 0.4347], ["N", 0.5, 0.0, 0.4347], ["N", 0.6667, 0.3333, 0.4347], ["N", 0.8333, 0.6667, 0.4347], ["N", 0.8333, 0.1667, 0.4347], ["Ga", 0.0, 0.5, 0.3913], ["Ga", 0.1667, 0.8333, 0.3913], ["Ga", 0.0, 0.0, 0.3913], ["Ga", 0.1667, 0.3333, 0.3913], ["Ga", 0.3333, 0.6667, 0.3913], ["Ga", 0.3333, 0.1667, 0.3913], ["Ga", 0.5, 0.5, 0.3913], ["Ga", 0.6667, 0.8333, 0.3913], ["Ga", 0.5, 0.0, 0.3913], ["Ga", 0.6667, 0.3333, 0.3913], ["Ga", 0.8333, 0.6667, 0.3913], ["Ga", 0.8333, 0.1667, 0.3913], ["N", 0.1667, 0.6667, 0.3772], ["N", 0.3333, 1.0, 0.3772], ["N", 0.1667, 0.1667, 0.3772], ["N", 0.3333, 0.5, 0.3772], ["N", 0.5, 0.8333, 0.3772], ["N", 0.5, 0.3333, 0.3772], ["N", 0.6667, 0.6667, 0.3772], ["N", 0.8333, 1.0, 0.3772], ["N", 0.6667, 0.1667, 0.3772], ["N", 0.8333, 0.5, 0.3772], ["N", 0.0, 0.8333, 0.3772], ["N", 1.0, 0.3333, 0.3772], ["H", 0.3333, 1.0, 0.3546], ["H", 0.1667, 0.1667, 0.3546], ["H", 0.3333, 0.5, 0.3546], ["H", 0.5, 0.8333, 0.3546], ["H", 0.6667, 0.6667, 0.3546], ["H", 0.6667, 0.1667, 0.3546], ["H", 0.8333, 0.5, 0.3546], ["H", 0.0, 0.8333, 0.3546], ["H", 1.0, 0.3333, 0.3546], ["Ga", 0.0015, 0.4931, 0.9995], ["Ga", 0.1635, 0.8234, 0.9988], ["Ga", 0.9987, 0.9978, 0.0022], ["Ga", 0.1629, 0.3301, 0.0009], ["Ga", 0.33, 0.6655, 0.0033], ["Ga", 0.3314, 0.1635, 0.0016], ["Ga", 0.4997, 0.4977, 0.0001], ["Ga", 0.6603, 0.8256, 0.9976], ["Ga", 0.4955, 0.9932, 0.9969], ["Ga", 0.661, 0.3288, 0.003], ["Ga", 0.83, 0.6688, 0.9976], ["Ga", 0.8225, 0.1629, 0.9997], ["N", 0.1608, 0.6613, 0.0152], ["N", 0.3283, 0.9935, 0.0126], ["N", 0.1658, 0.1645, 0.0153], ["N", 0.3328, 0.4975, 0.014], ["N", 0.4987, 0.8319, 0.0147], ["N", 0.4946, 0.3312, 0.0156], ["N", 0.6658, 0.662, 0.014], ["N", 0.8287, 0.9955, 0.0129], ["N", 0.6563, 0.159, 0.0151], ["N", 0.8345, 0.5011, 0.0115], ["N", 0.9986, 0.8286, 0.0137], ["N", 0.9954, 0.3274, 0.0157], ["Ga", 0.1654, 0.6661, 0.0579], ["Ga", 0.3334, 0.9987, 0.0566], ["Ga", 0.1668, 0.1669, 0.058], ["Ga", 0.3336, 0.4994, 0.0575], ["Ga", 0.5011, 0.8345, 0.0573], ["Ga", 0.499, 0.3334, 0.0582], ["Ga", 0.667, 0.6666, 0.057], ["Ga", 0.8319, 0.9995, 0.0567], ["Ga", 0.665, 0.1644, 0.0576], ["Ga", 0.8346, 0.5015, 0.0565], ["Ga", 0.9999, 0.8321, 0.0571], ["Ga", 0.9992, 0.3325, 0.0578], ["N", 0.0, 0.5, 0.0717], ["N", 0.1667, 0.8333, 0.0717], ["N", 0.0, 0.0, 0.0717], ["N", 0.1667, 0.3333, 0.0717], ["N", 0.3333, 0.6667, 0.0717], ["N", 0.3333, 0.1667, 0.0717], ["N", 0.5, 0.5, 0.0717], ["N", 0.6667, 0.8333, 0.0717], ["N", 0.5, 0.0, 0.0717], ["N", 0.6667, 0.3333, 0.0717], ["N", 0.8333, 0.6667, 0.0717], ["N", 0.8333, 0.1667, 0.0717], ["Ga", 0.0, 0.5, 0.115], ["Ga", 0.1667, 0.8333, 0.115], ["Ga", 0.0, 0.0, 0.115], ["Ga", 0.1667, 0.3333, 0.115], ["Ga", 0.3333, 0.6667, 0.115], ["Ga", 0.3333, 0.1667, 0.115], ["Ga", 0.5, 0.5, 0.115], ["Ga", 0.6667, 0.8333, 0.115], ["Ga", 0.5, 0.0, 0.115], ["Ga", 0.6667, 0.3333, 0.115], ["Ga", 0.8333, 0.6667, 0.115], ["Ga", 0.8333, 0.1667, 0.115], ["N", 0.1667, 0.6667, 0.1292], ["N", 0.3333, 1.0, 0.1292], ["N", 0.1667, 0.1667, 0.1292], ["N", 0.3333, 0.5, 0.1292], ["N", 0.5, 0.8333, 0.1292], ["N", 0.5, 0.3333, 0.1292], ["N", 0.6667, 0.6667, 0.1292], ["N", 0.8333, 1.0, 0.1292], ["N", 0.6667, 0.1667, 0.1292], ["N", 0.8333, 0.5, 0.1292], ["N", 0.0, 0.8333, 0.1292], ["N", 1.0, 0.3333, 0.1292], ["Ga", 0.1667, 0.6667, 0.1726], ["Ga", 0.3333, 1.0, 0.1726], ["Ga", 0.1667, 0.1667, 0.1726], ["Ga", 0.3333, 0.5, 0.1726], ["Ga", 0.5, 0.8333, 0.1726], ["Ga", 0.5, 0.3333, 0.1726], ["Ga", 0.6667, 0.6667, 0.1726], ["Ga", 0.8333, 1.0, 0.1726], ["Ga", 0.6667, 0.1667, 0.1726], ["Ga", 0.8333, 0.5, 0.1726], ["Ga", 0.0, 0.8333, 0.1726], ["Ga", 1.0, 0.3333, 0.1726], ["N", 0.0, 0.5, 0.1867], ["N", 0.1667, 0.8333, 0.1867], ["N", 0.0, 0.0, 0.1867], ["N", 0.1667, 0.3333, 0.1867], ["N", 0.3333, 0.6667, 0.1867], ["N", 0.3333, 0.1667, 0.1867], ["N", 0.5, 0.5, 0.1867], ["N", 0.6667, 0.8333, 0.1867], ["N", 0.5, 0.0, 0.1867], ["N", 0.6667, 0.3333, 0.1867], ["N", 0.8333, 0.6667, 0.1867], ["N", 0.8333, 0.1667, 0.1867], ["Ga", 0.0, 0.5, 0.2301], ["Ga", 0.1667, 0.8333, 0.2301], ["Ga", 0.0, 0.0, 0.2301], ["Ga", 0.1667, 0.3333, 0.2301], ["Ga", 0.3333, 0.6667, 0.2301], ["Ga", 0.3333, 0.1667, 0.2301], ["Ga", 0.5, 0.5, 0.2301], ["Ga", 0.6667, 0.8333, 0.2301], ["Ga", 0.5, 0.0, 0.2301], ["Ga", 0.6667, 0.3333, 0.2301], ["Ga", 0.8333, 0.6667, 0.2301], ["Ga", 0.8333, 0.1667, 0.2301], ["N", 0.1667, 0.6667, 0.2443], ["N", 0.3333, 1.0, 0.2443], ["N", 0.1667, 0.1667, 0.2443], ["N", 0.3333, 0.5, 0.2443], ["N", 0.5, 0.8333, 0.2443], ["N", 0.5, 0.3333, 0.2443], ["N", 0.6667, 0.6667, 0.2443], ["N", 0.8333, 1.0, 0.2443], ["N", 0.6667, 0.1667, 0.2443], ["N", 0.8333, 0.5, 0.2443], ["N", 0.0, 0.8333, 0.2443], ["N", 1.0, 0.3333, 0.2443], ["H", 0.3333, 1.0, 0.2669], ["H", 0.1667, 0.1667, 0.2669], ["H", 0.3333, 0.5, 0.2669], ["H", 0.5, 0.8333, 0.2669], ["H", 0.6667, 0.6667, 0.2669], ["H", 0.6667, 0.1667, 0.2669], ["H", 0.8333, 0.5, 0.2669], ["H", 0.0, 0.8333, 0.2669], ["H", 1.0, 0.3333, 0.2669], ["O", 0.3905, 0.589, 0.9226], ["O", 0.8043, 0.1097, 0.7683], ["O", 0.8691, 0.6162, 0.8716], ["O", 0.0557, 0.8358, 0.9072], ["Al", 0.6708, 0.5687, 0.8708], ["Al", 0.3367, 0.3402, 0.8628], ["Al", 0.9847, 0.1599, 0.7641], ["Al", 0.259, 0.8212, 0.6796], ["O", 0.62, 0.6238, 0.8024], ["N", 0.2745, 0.1914, 0.7608], ["N", 0.0555, 0.5581, 0.7654], ["Al", 0.5127, 0.2085, 0.8758], ["Si", 0.3625, 0.115, 0.6948], ["O", 0.6907, 0.5089, 0.7102], ["O", 0.9558, 0.0841, 0.8584], ["Si", 0.7604, 0.7446, 0.8209], ["Al", 0.8828, 0.4693, 0.7478], ["Al", 0.795, 0.9218, 0.8698], ["O", 0.174, 0.9022, 0.8551], ["N", 0.1482, 0.5864, 0.9047], ["O", 0.8215, 0.4164, 0.9198], ["N", 0.1679, 0.3464, 0.8684], ["N", 0.9222, 0.7557, 0.8137], ["N", 0.8332, 0.444, 0.8086], ["O", 0.503, 0.4639, 0.9589], ["Al", 0.9089, 0.9641, 0.7019], ["O", 0.5027, 0.475, 0.85], ["N", 0.4811, 0.954, 0.956], ["N", 0.4816, 0.2278, 0.7182], ["O", 0.6718, 0.1344, 0.7091], ["Al", 0.7186, 0.2657, 0.9384], ["O", 0.0893, 0.6594, 0.8277], ["O", 0.5977, 0.9697, 0.6558], ["N", 0.284, 0.3057, 0.8209], ["O", 0.3017, 0.9321, 0.9101], ["O", 0.0167, 0.3344, 0.8114], ["Si", 0.1365, 0.0437, 0.7408], ["N", 0.8364, 0.6572, 0.6608], ["N", 0.5312, 0.5026, 0.6632], ["Si", 0.2937, 0.3574, 0.7503], ["N", 0.8506, 0.2022, 0.6637], ["O", 0.6511, 0.3807, 0.8705], ["Al", 0.7711, 0.6647, 0.7332], ["O", 0.1243, 0.7858, 0.9574], ["N", 0.5128, 0.0751, 0.7696], ["O", 0.551, 0.8703, 0.7875], ["O", 0.849, 0.6035, 0.7588], ["Al", 0.7398, 0.7764, 0.9318], ["O", 0.139, 0.3415, 0.7608], ["O", 0.1383, 0.1105, 0.9088], ["N", 0.821, 0.2022, 0.9596], ["O", 0.663, 0.7262, 0.7431], ["O", 0.9037, 0.8037, 0.7119], ["Al", 0.3668, 0.3782, 0.6803], ["O", 0.6665, 0.96, 0.8499], ["Si", 0.6889, 0.5205, 0.6735], ["O", 0.0422, 0.0036, 0.9616], ["Al", 0.1766, 0.6678, 0.7356], ["O", 0.3113, 0.6739, 0.9628], ["N", 0.9349, 0.3911, 0.8625], ["N", 0.1449, 0.3134, 0.9586], ["O", 0.3156, 0.3733, 0.7157], ["O", 0.8651, 0.4103, 0.7113], ["Al", 0.9553, 0.6194, 0.7943], ["O", 0.5271, 0.9239, 0.9009], ["Si", 0.192, 0.5313, 0.6768], ["O", 0.8436, 0.7285, 0.956], ["Al", 0.0899, 0.241, 0.8321], ["Al", 0.9671, 0.9167, 0.7919], ["Al", 0.0433, 0.1806, 0.8907], ["O", 0.7417, 0.1889, 0.8173], ["Al", 0.4756, 0.7876, 0.9454], ["O", 0.2282, 0.4123, 0.663], ["O", 0.1296, 0.745, 0.7068], ["O", 0.3865, 0.7701, 0.8552], ["Al", 0.4835, 0.2893, 0.9404], ["Si", 0.4871, 0.5198, 0.9262], ["N", 0.0132, 0.0828, 0.7315], ["Al", 0.6747, 0.295, 0.7955], ["Si", 0.2279, 0.1681, 0.7988], ["N", 0.6203, 0.777, 0.958], ["O", 0.2119, 0.0249, 0.7116], ["O", 0.3247, 0.1771, 0.9594], ["O", 0.4128, 0.4702, 0.7708], ["Si", 0.074, 0.4258, 0.8855], ["O", 0.2844, 0.0658, 0.8096], ["O", 0.7518, 0.9546, 0.6959], ["N", 0.471, 0.0475, 0.8529], ["Al", 0.8276, 0.447, 0.883], ["Al", 0.1355, 0.4695, 0.7852], ["O", 0.1986, 0.5493, 0.7114], ["O", 0.423, 0.3665, 0.9103], ["Al", 0.2137, 0.5314, 0.9386], ["Al", 0.6221, 0.7549, 0.7772], ["Al", 0.6647, 0.3197, 0.7084], ["O", 0.5294, 0.3203, 0.7914], ["N", 0.5412, 0.1789, 0.9154], ["Al", 0.0041, 0.7334, 0.8481], ["O", 0.0794, 0.9152, 0.7641], ["Al", 0.1557, 0.7486, 0.9184], ["Al", 0.1686, 0.1671, 0.9463], ["O", 0.3365, 0.2045, 0.6666], ["O", 0.3262, 0.8676, 0.8084], ["Si", 0.3196, 0.9814, 0.8334], ["N", 0.9998, 0.2934, 0.9114], ["Si", 0.8857, 0.3481, 0.8273], ["N", 0.7008, 0.3664, 0.6655], ["N", 0.0513, 0.1071, 0.7989], ["Al", 0.2643, 0.6952, 0.8273], ["O", 0.3881, 0.9969, 0.6791], ["O", 0.0409, 0.4955, 0.6604], ["O", 0.2812, 0.5834, 0.8044], ["O", 0.8236, 0.9175, 0.9077], ["Al", 0.8725, 0.3692, 0.6747], ["Al", 0.6769, 0.1283, 0.7483], ["Si", 0.424, 0.9027, 0.7771], ["O", 0.1352, 0.8237, 0.6561], ["Al", 0.47, 0.4459, 0.8077], ["Al", 0.9916, 0.7918, 0.68], ["O", 0.9892, 0.9596, 0.6663], ["Al", 0.4541, 0.2038, 0.7587], ["O", 0.3331, 0.798, 0.7513], ["O", 0.0443, 0.4714, 0.9598], ["Si", 0.9849, 0.3048, 0.9478], ["Al", 0.2012, 0.0029, 0.8905], ["Si", 0.512, 0.9219, 0.864], ["N", 0.7332, 0.7473, 0.8563], ["Si", 0.7159, 0.0635, 0.6811], ["Al", 0.0125, 0.847, 0.9445], ["O", 0.3343, 0.1717, 0.8714], ["O", 0.7225, 0.3078, 0.7552], ["O", 0.3004, 0.6899, 0.662], ["O", 0.6395, 0.6139, 0.9098], ["N", 0.784, 0.8855, 0.7994], ["Al", 0.7181, 0.012, 0.8073], ["O", 0.6213, 0.3063, 0.9637], ["Si", 0.4652, 0.0064, 0.9228]]}, "definitions": "The barrier for holes is the channel's valence edge less the insulator's, and that for electrons is the insulator's conduction edge less the channel's. By our own rule, the glass's valence edge passes over one filled level for every 20 anions, which in oxides usually puts it 0.2 to 0.7 eV under the highest, and with nitrogen can put it further. Its conduction edge passes over up to as many empty levels that are spread over fewer than ten atoms.", "run_times": ["r²SCAN and HSE06 on the channel's crystal (4 atoms): 11 s on 16 vCPUs (Intel Xeon).", "melt, quench and vibrations of the glass with PET-MAD, 6 runs (129 atoms): 1,195 to 3,846 s each on 4 vCPUs (AMD EPYC, Intel Xeon).", "r²SCAN relaxation of the glass in the DFT code, 6 runs (129 atoms): 140 to 285 s each on 16 vCPUs (AMD EPYC, Intel Xeon).", "levels of the glass in the DFT code, once with HSE06 and twice with dielectric-dependent PBE0, 6 runs (129 atoms): 256 to 453 s each on 16 vCPUs (AMD EPYC, Intel Xeon).", "melt and quench of the insulator on the channel with PET-MAD, 10 runs (305 atoms): 853 to 3,348 s each on 16 vCPUs (AMD EPYC, Intel Xeon).", "r²SCAN relaxation of the stack in the DFT code, 10 runs (395 atoms): 332 to 582 s each on 16 vCPUs (AMD EPYC, Intel Xeon)."]}